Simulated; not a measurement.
{"formula": "Ba2ZnGa3Al4", "space_group": "P-4m2", "property": "relaxed structure and formation energy", "method": {"name": "r²SCAN", "program": "dft", "known_error": "On alloys and other crystals with few anions or none in our tests, it missed measured formation enthalpies by 0.05 eV per atom and volumes by 1.5% on average. Its competing phases and elements may have used any of our builds. Put on one zero, their energies agreed within 0.13 meV per atom in nine of ten, but about one magnetic run in fifty ended in another state."}, "notes": ["A learned potential took the relaxation's first steps, and DFT finished it. No distortion of lower symmetry was looked for, except any that an order of spins or orbitals brings, so the crystal may be unstable against one.", "The hull is built from a list of measured and predicted phases of these elements, in the same method. Most of those were relaxed by a learned potential and then loosely by DFT, which in a few left the potential's cell as it was.", "The states at the Fermi level are averaged over about 0.1 eV.", "A label such as Ga1 counts that element's sites, in the structure's order.", "The formation energy is relative to bcc Ba, hcp Zn, α-Ga and fcc Al.", "Our list of phases has no other structure of this formula, so none was compared."], "structure": {"cell": {"a": 4.505, "c": 11.094}, "sites": [["Ba", "2g", 0, 0.5, 0.2479], ["Zn", "1a", 0, 0, 0], ["Ga", "1b", 0.5, 0.5, 0], ["Ga", "2g", 0, 0.5, 0.6328], ["Al", "1c", 0.5, 0.5, 0.5], ["Al", "1d", 0, 0, 0.5], ["Al", "2g", 0, 0.5, 0.8742]], "relaxed_in": "r²SCAN", "before_relaxation": {"source": "a calculated one from the Alexandria database", "space_group": "P-4m2", "cell": {"a": 4.569, "c": 11.013}, "sites": [["Ba", "2g", 0, 0.5, 0.2487], ["Zn", "1a", 0, 0, 0], ["Ga", "1b", 0.5, 0.5, 0], ["Ga", "2g", 0, 0.5, 0.6318], ["Al", "1c", 0.5, 0.5, 0.5], ["Al", "1d", 0, 0, 0.5], ["Al", "2g", 0, 0.5, 0.8747]]}}, "values": {"formation_energy_eV_per_atom": -0.39, "energy_above_hull_meV_per_atom": 18, "cohesive_energy_eV_per_atom": 3.23, "band_gap_eV": 0.0, "states_at_fermi_level_per_eV_per_atom": 0.24, "unenhanced_sommerfeld_coefficient_mJ_per_K2_per_mol_of_atoms": 0.57, "density_g_per_cm3": 4.85, "volume_Å3_per_atom": 22.51, "magnetic_order": "none", "dimensions_of_bonding": 3, "is_polar": false, "nearest_neighbours_Å": {"Ga–Al": 2.65, "Zn–Al": 2.65, "Ba–Ga": 3.45}, "neighbours": {"Ba": "6 Ga (4 at 3.45 and 2 at 3.55 Å), 8 Al (4 at 3.46 and 4 at 3.59 Å) and 2 Zn at 3.55 Å", "Zn": "4 Al at 2.65 Å, 4 Ga at 3.19 Å and 4 Ba at 3.55 Å [distorted cuboctahedron]", "Ga1": "4 Al at 2.65 Å, 4 Zn at 3.19 Å and 4 Ba at 3.55 Å [distorted cuboctahedron]", "Ga2": "5 Al (1 at 2.68 and 4 at 2.69 Å) and 4 Ba at 3.45 Å", "Al1 and Al2": "4 Ga at 2.69 Å, 4 Al at 3.19 Å and 4 Ba at 3.59 Å [distorted cuboctahedron]", "Al3": "2 Zn at 2.65 Å, 3 Ga (2 at 2.65 and 1 at 2.68 Å) and 4 Ba at 3.46 Å"}, "lowest_mixture_of_other_formulas": [{"formula": "BaGa2Al2", "space_group": "I4/mmm", "share_of_atoms": 0.5, "formation_energy_eV_per_atom": -0.438, "structure_is_from": "the Materials Project"}, {"formula": "BaZnGaAl2", "space_group": "I4mm", "share_of_atoms": 0.5, "formation_energy_eV_per_atom": -0.378, "structure_is_from": "OQMD"}], "energy_above_that_mixture_meV_per_atom": 18}, "notes_on_the_results": {"notes": ["No moments survive from a start with parallel spins."]}, "run_times": {"relaxation_and_ground_state": ["The learned potential PET-MAD, first guess at the structure, which DFT may not use (10 atoms): 13 s on 4 vCPUs (Intel Xeon).", "r²SCAN single point, 4 runs (10 atoms): from 10 s (144 k-points, light settings) to 47 s (384 k-points) on 4 vCPUs, summing to 92 s.", "r²SCAN relaxation (10 atoms, 192 k-points, 5 steps): 11 s on 16 vCPUs (AMD EPYC).", "r²SCAN single point with band energies (10 atoms, 196 k-points, bands at 121 k-points): 9 s on 16 vCPUs (AMD EPYC).", "Together these used 12 vCPU-minutes."]}}